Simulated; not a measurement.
{"material": "amorphous Ga₀.₉Hf₀.₁O₁.₅₅ on InP", "family": "amorphous insulators on silicon, germanium and other cubic channels", "design": {"channel": "InP", "host": "Ga", "guest": "Hf", "share": 0.1, "nitrogen": 0}, "what": "one cell of amorphous Ga₀.₉Hf₀.₁O₁.₅₅", "formula": "Ga42Hf5O73", "method": "Quenched from the melt with the learned potential PET-MAD, which also gave the vibrations, and relaxed with its cell in r²SCAN (our DFT code). The gap with vibrations is from one snapshot, so its difference from the gap at rest is noisy. A gap is at Γ. It passes over one filled level for every 20 anions, and up to as many empty ones that are spread over fewer than ten atoms. The optical permittivity is from r²SCAN in VASP.", "check_against_measurements": {"summary": "This method failed its check, against internal photoemission from one group on 12 channels and photoemission from seven groups on silicon. Between channels, a change in the insulator's conduction edge over the channel's valence edge was 0.68 eV off (root mean square), where 0.5 was allowed and predicting no change gives 0.70. A change of insulator was 0.69 eV off for electrons, against 0.64, and 0.87 for holes, against 0.92. Without silica, both were about twice as far off as predicting no change. Against internal photoemission, the conduction edges of insulators other than silica lay 0.5 eV too low on silicon, on average, and 0.5 eV too high on germanium. Barriers for holes were 0.7 eV too high on average, and Al₂O₃'s and HfO₂'s on silicon 0.9 to 2.3 eV too high. Nine of the alloy channels weren't compared, SiGe among them. The channel's gap, which the barrier for electrons subtracts, is unchecked, as are the density, the permittivity and the bonds.", "properties": {}}, "caveats": ["By our own rule, a cell is partly crystallised if its cations' strongest Bragg peak is over half a perfect crystal's. Glassy ones have 0.15 to 0.4 of it, and some lie between.", "The hybrid's gaps of these glasses can miss those of real films by about 2 eV either way. Silica's is 9.9 eV against a measured 8.9 (Afanas'ev and Stesmans, 2000)."], "quench_ps": 14.1, "partly_crystallised": false, "density_g_cm3": 5.361, "optical_permittivity_zz": 3.392, "gap_ev": {"r2scan": 2.985, "hse06": 4.13, "dielectric_dependent_pbe0": 5.322, "dielectric_dependent_pbe0_with_vibrations": 5.192}, "cations": {"Ga": {"anions_around": 4.429, "median_bond_angstrom": 1.883}, "Hf": {"anions_around": 6.0, "median_bond_angstrom": 2.105}}, "largest_force_left_ev_angstrom": 0.036, "structure_from_learned_potential": {"lattice_angstrom": [[11.551, 0.0, 0.0], [0.0, 11.551, 0.0], [0.0, 0.0, 11.551]], "sites_fractional": [["O", 0.8132, 0.5579, 0.3393], ["Ga", 0.081, 0.6411, 0.364], ["Ga", 0.0071, 0.8543, 0.4505], ["Ga", 0.8481, 0.3059, 0.4104], ["Hf", 0.3538, 0.7661, 0.2091], ["O", 0.6435, 0.6928, 0.381], ["O", 0.6023, 0.1386, 0.2927], ["O", 0.9902, 0.0646, 0.2544], ["O", 0.3627, 0.6165, 0.6413], ["Ga", 0.0366, 0.7276, 0.0871], ["O", 0.6668, 0.9683, 0.1226], ["Ga", 0.0259, 0.0972, 0.4035], ["O", 0.5199, 0.9535, 0.4358], ["O", 0.2234, 0.4237, 0.7573], ["Ga", 0.4417, 0.1806, 0.0023], ["Ga", 0.2695, 0.8707, 0.4376], ["O", 0.1785, 0.5363, 0.2826], ["Ga", 0.2879, 0.198, 0.4829], ["O", 0.3933, 0.5853, 0.1503], ["Ga", 0.5244, 0.7883, 0.4212], ["O", 0.199, 0.7159, 0.1203], ["O", 0.3699, 0.7495, 0.3917], ["O", 0.0363, 0.3371, 0.633], ["O", 0.4133, 0.1125, 0.1633], ["O", 0.2746, 0.3744, 0.4717], ["O", 0.8985, 0.1682, 0.4802], ["Ga", 0.691, 0.5504, 0.4432], ["O", 0.9738, 0.3151, 0.3054], ["Ga", 0.6411, 0.697, 0.2057], ["O", 0.2149, 0.3205, 0.2141], ["O", 0.376, 0.7718, 0.8005], ["O", 0.329, 0.9371, 0.2698], ["Ga", 0.1846, 0.3078, 0.0326], ["O", 0.394, 0.863, 0.0618], ["O", 0.6099, 0.7188, 0.0401], ["O", 0.9905, 0.6791, 0.2313], ["O", 0.8028, 0.2948, 0.9407], ["O", 0.5303, 0.7953, 0.5892], ["Ga", 0.781, 0.4617, 0.2144], ["Ga", 0.5054, 0.4689, 0.1227], ["O", 0.291, 0.023, 0.4868], ["O", 0.8335, 0.1761, 0.7229], ["Ga", 0.6631, 0.1314, 0.1446], ["Ga", 0.7438, 0.5463, 0.737], ["Ga", 0.4932, 0.697, 0.7082], ["O", 0.3954, 0.9955, 0.6938], ["Ga", 0.9745, 0.6815, 0.8019], ["Ga", 0.1307, 0.5153, 0.8672], ["Ga", 0.8591, 0.7159, 0.3224], ["O", 0.5774, 0.4343, 0.4355], ["O", 0.0066, 0.42, 0.8559], ["O", 0.0342, 0.2621, 0.0551], ["O", 0.5945, 0.2123, 0.0243], ["Ga", 0.1556, 0.2738, 0.7379], ["O", 0.0225, 0.6427, 0.9531], ["O", 0.6877, 0.3917, 0.747], ["Ga", 0.9125, 0.923, 0.9089], ["Ga", 0.6849, 0.1722, 0.6596], ["O", 0.4942, 0.3513, 0.2269], ["O", 0.5231, 0.8007, 0.2319], ["O", 0.0753, 0.1251, 0.6999], ["O", 0.0688, 0.5106, 0.4686], ["Ga", 0.607, 0.3969, 0.5984], ["Ga", 0.2337, 0.556, 0.1348], ["O", 0.9887, 0.064, 0.909], ["Ga", 0.9625, 0.2067, 0.1781], ["Ga", 0.9557, 0.1982, 0.6269], ["O", 0.2198, 0.8394, 0.5991], ["O", 0.1962, 0.4714, 0.0086], ["O", 0.8322, 0.4135, 0.5231], ["O", 0.916, 0.8236, 0.7927], ["Hf", 0.1347, 0.3776, 0.3607], ["O", 0.2719, 0.1989, 0.6411], ["Ga", 0.254, 0.7274, 0.7035], ["O", 0.9004, 0.582, 0.6941], ["Ga", 0.865, 0.161, 0.8845], ["Ga", 0.6483, 0.3198, 0.8913], ["O", 0.8226, 0.1255, 0.1413], ["Hf", 0.3244, 0.4484, 0.621], ["Hf", 0.8496, 0.9468, 0.1877], ["O", 0.3522, 0.3012, 0.047], ["O", 0.569, 0.4507, 0.9722], ["Ga", 0.4595, 0.0512, 0.321], ["O", 0.6065, 0.1829, 0.8048], ["Ga", 0.3625, 0.2637, 0.2173], ["Ga", 0.1504, 0.0708, 0.9226], ["O", 0.9469, 0.8684, 0.0607], ["Ga", 0.3799, 0.9315, 0.8436], ["O", 0.4036, 0.1986, 0.3731], ["Ga", 0.5141, 0.9561, 0.5986], ["O", 0.7784, 0.0205, 0.905], ["O", 0.366, 0.0591, 0.9452], ["O", 0.7398, 0.3246, 0.2933], ["O", 0.1414, 0.2047, 0.4168], ["Ga", 0.5587, 0.8709, 0.0484], ["O", 0.9504, 0.707, 0.4609], ["O", 0.6422, 0.5383, 0.1777], ["Ga", 0.9638, 0.4773, 0.5877], ["O", 0.1318, 0.6434, 0.7594], ["O", 0.5442, 0.918, 0.8919], ["O", 0.6597, 0.5592, 0.5978], ["O", 0.21, 0.9594, 0.8177], ["Ga", 0.8915, 0.4351, 0.9597], ["O", 0.6104, 0.6416, 0.7953], ["O", 0.4638, 0.3787, 0.6603], ["Ga", 0.5869, 0.2928, 0.3555], ["O", 0.8857, 0.8908, 0.3482], ["O", 0.6466, 0.2492, 0.5307], ["Ga", 0.6395, 0.0238, 0.8299], ["O", 0.0579, 0.9866, 0.5156], ["O", 0.7873, 0.5522, 0.8993], ["O", 0.8919, 0.4595, 0.1118], ["Ga", 0.3106, 0.9973, 0.1073], ["O", 0.1653, 0.0287, 0.0729], ["Hf", 0.2105, 0.0182, 0.6487], ["Ga", 0.6402, 0.5972, 0.946], ["O", 0.6487, 0.0123, 0.6658], ["O", 0.1421, 0.7961, 0.3736], ["O", 0.7771, 0.7773, 0.1994], ["O", 0.1878, 0.2238, 0.8877]]}, "structure_after_r2scan": {"lattice_angstrom": [[11.758, 0.003, -0.119], [0.003, 11.246, -0.286], [-0.119, -0.286, 11.694]], "sites_fractional": [["O", 0.8098, 0.5568, 0.3311], ["Ga", 0.074, 0.643, 0.3669], ["Ga", 0.9983, 0.8615, 0.4611], ["Ga", 0.8558, 0.3125, 0.3986], ["Hf", 0.3606, 0.775, 0.2025], ["O", 0.6434, 0.6879, 0.384], ["O", 0.6038, 0.1302, 0.2866], ["O", 0.991, 0.0578, 0.2491], ["O", 0.3518, 0.5947, 0.6516], ["Ga", 0.0375, 0.7303, 0.096], ["O", 0.6692, 0.9641, 0.1145], ["Ga", 0.0279, 0.0957, 0.3968], ["O", 0.5188, 0.9518, 0.4401], ["O", 0.219, 0.4255, 0.777], ["Ga", 0.447, 0.1947, 0.0071], ["Ga", 0.2632, 0.8533, 0.4572], ["O", 0.1762, 0.5395, 0.2881], ["Ga", 0.2879, 0.1861, 0.4748], ["O", 0.3926, 0.5855, 0.1499], ["Ga", 0.52, 0.7806, 0.4186], ["O", 0.1971, 0.7233, 0.1301], ["O", 0.3629, 0.7517, 0.3832], ["O", 0.0253, 0.3459, 0.6361], ["O", 0.4156, 0.1275, 0.153], ["O", 0.2759, 0.3757, 0.4704], ["O", 0.9044, 0.1753, 0.4695], ["Ga", 0.701, 0.5488, 0.4472], ["O", 0.9802, 0.3171, 0.302], ["Ga", 0.6372, 0.6928, 0.2062], ["O", 0.2262, 0.3206, 0.2129], ["O", 0.3754, 0.7736, 0.7972], ["O", 0.3422, 0.9504, 0.2569], ["Ga", 0.1885, 0.3128, 0.0465], ["O", 0.406, 0.8613, 0.057], ["O", 0.6084, 0.7164, 0.0413], ["O", 0.9875, 0.6816, 0.2339], ["O", 0.8061, 0.2937, 0.9264], ["O", 0.509, 0.785, 0.586], ["Ga", 0.7714, 0.4585, 0.2045], ["Ga", 0.4924, 0.4528, 0.1091], ["O", 0.2834, 0.0144, 0.4903], ["O", 0.8387, 0.1617, 0.7076], ["Ga", 0.665, 0.1311, 0.1388], ["Ga", 0.7431, 0.5515, 0.7369], ["Ga", 0.4858, 0.6841, 0.7045], ["O", 0.3959, 0.0051, 0.6933], ["Ga", 0.9765, 0.6835, 0.8059], ["Ga", 0.1326, 0.5274, 0.8831], ["Ga", 0.8555, 0.7165, 0.3233], ["O", 0.5866, 0.4315, 0.438], ["O", 0.0147, 0.4127, 0.8652], ["O", 0.0426, 0.2567, 0.0619], ["O", 0.6017, 0.2106, 0.0195], ["Ga", 0.1133, 0.3006, 0.7785], ["O", 0.0207, 0.642, 0.9573], ["O", 0.6942, 0.391, 0.7391], ["Ga", 0.908, 0.9231, 0.92], ["Ga", 0.6886, 0.1617, 0.6494], ["O", 0.5012, 0.3532, 0.2338], ["O", 0.5241, 0.7975, 0.2444], ["O", 0.0781, 0.1451, 0.7126], ["O", 0.0647, 0.5115, 0.4675], ["Ga", 0.6073, 0.396, 0.596], ["Ga", 0.2362, 0.561, 0.1483], ["O", 0.9878, 0.0637, 0.9086], ["Ga", 0.9644, 0.2025, 0.1745], ["Ga", 0.9602, 0.1944, 0.6182], ["O", 0.217, 0.8373, 0.6092], ["O", 0.1877, 0.4767, 0.0222], ["O", 0.8293, 0.4264, 0.5098], ["O", 0.9111, 0.8235, 0.799], ["Hf", 0.1406, 0.3793, 0.3616], ["O", 0.2741, 0.212, 0.6308], ["Ga", 0.2527, 0.7189, 0.7058], ["O", 0.9, 0.5812, 0.6996], ["Ga", 0.865, 0.1553, 0.8673], ["Ga", 0.6526, 0.3204, 0.8796], ["O", 0.8225, 0.1238, 0.1442], ["Hf", 0.3179, 0.4102, 0.6368], ["Hf", 0.8448, 0.9453, 0.1934], ["O", 0.3733, 0.3333, 0.0464], ["O", 0.5703, 0.4437, 0.9609], ["Ga", 0.4674, 0.0436, 0.3195], ["O", 0.6147, 0.1805, 0.7939], ["Ga", 0.3712, 0.2673, 0.2327], ["Ga", 0.1463, 0.0728, 0.9261], ["O", 0.9409, 0.8671, 0.0666], ["Ga", 0.3815, 0.938, 0.8365], ["O", 0.4054, 0.1915, 0.3744], ["Ga", 0.5079, 0.9516, 0.5985], ["O", 0.7778, 0.0204, 0.9001], ["O", 0.3749, 0.065, 0.9449], ["O", 0.7428, 0.3195, 0.2858], ["O", 0.1461, 0.2003, 0.4053], ["Ga", 0.563, 0.8705, 0.031], ["O", 0.9427, 0.7094, 0.4636], ["O", 0.634, 0.5306, 0.1662], ["Ga", 0.9601, 0.4843, 0.5824], ["O", 0.1304, 0.6492, 0.7715], ["O", 0.546, 0.9173, 0.881], ["O", 0.6629, 0.5657, 0.5995], ["O", 0.2134, 0.9705, 0.8133], ["Ga", 0.8891, 0.4371, 0.9561], ["O", 0.6044, 0.6406, 0.7969], ["O", 0.471, 0.3758, 0.6623], ["Ga", 0.5975, 0.2896, 0.3531], ["O", 0.8833, 0.8974, 0.3544], ["O", 0.6481, 0.2413, 0.5269], ["Ga", 0.6419, 0.0201, 0.8221], ["O", 0.0511, 0.0023, 0.5253], ["O", 0.7866, 0.5549, 0.8987], ["O", 0.884, 0.4541, 0.1078], ["Ga", 0.3213, 0.0028, 0.0963], ["O", 0.1737, 0.0141, 0.0646], ["Hf", 0.2139, 0.0346, 0.6543], ["Ga", 0.6371, 0.5923, 0.943], ["O", 0.648, 0.9995, 0.6605], ["O", 0.1305, 0.8005, 0.3874], ["O", 0.7717, 0.7752, 0.2039], ["O", 0.1925, 0.2281, 0.9028]]}, "run_times": ["r²SCAN and HSE06 on the channel's crystal in our DFT code (8 atoms): 28 s on 16 vCPUs (AMD EPYC).", "melt, quench and vibrations of the glass with PET-MAD, 6 runs (120 atoms): 2,593 to 2,874 s each on 4 vCPUs (AMD EPYC).", "r²SCAN relaxation of the glass in our DFT code, 6 runs (120 atoms): 208 to 909 s each on 16 vCPUs (AMD EPYC, Intel Xeon).", "levels of the glass in our DFT code, once with HSE06 and twice with dielectric-dependent PBE0, 6 runs (120 atoms): 415 to 1,217 s each on 16 vCPUs (AMD EPYC, Intel Xeon).", "melt and quench of the insulator on the channel with PET-MAD, 10 runs (263 atoms): 613 to 1,457 s each on 16 vCPUs (AMD EPYC, Intel Xeon).", "r²SCAN relaxation of the stack in our DFT code, 10 runs (263 atoms): 248 to 883 s each on 16 vCPUs (AMD EPYC, Intel Xeon)."]}